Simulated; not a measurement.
{"formula": "MgPd2Zn", "space_group": "P4/mmm", "property": "Bader charges", "method": {"name": "r²SCAN, with Bader's analysis of the density", "program": "our DFT code", "known_error": "In our tests on over 100 crystals, our DFT code's and VASP's mean charges of an element differed by 0.01 e in the median, and by about 0.3 e at most, in perchlorates, where our DFT code's match a calculation with all the electrons."}, "notes": ["A Bader charge is not an oxidation state: in a salt it's usually smaller, and in an alloy it also counts how the atoms share the space.", "Our own script averages the atoms' charges, and gives any maximum of the density on a bond between two like atoms of a non-metal or metalloid to those atoms.", "Electrons between the atoms, as in an electride, count as an atom's unless the density has a maximum there."], "values": {"mean_charges_e": {"Mg": 1.58, "Pd": -1.02, "Zn": 0.45}, "mean_basin_volumes_Å3": {"Mg": 5.5, "Pd": 21.1, "Zn": 11.3}}, "structure": {"cell": {"a": 2.965, "c": 6.726}, "sites": [["Mg", "1a", 0, 0, 0], ["Pd", "2h", 0.5, 0.5, 0.2645], ["Zn", "1b", 0, 0, 0.5]], "relaxed_in": "r²SCAN", "starting_structure": "a calculated one from the Open Quantum Materials Database"}, "ground_state": {"method": "r²SCAN", "program": "our DFT code", "energy_above_hull_meV_per_atom": 14, "magnetic_order": "none"}, "notes_on_the_results": {"notes": ["The remaining notes are on the crystal's structure and ground state.", "The crystal lies 14 meV per atom above another structure of this formula, one from OQMD in space group P4/mmm too but with its atoms arranged differently."]}, "run_times": {"this_property": ["Our DFT code, r²SCAN single point with Bader charges (4 atoms, 3,388 k-points): 16 s on 4 vCPUs (AMD EPYC)."]}}